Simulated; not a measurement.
{"formula": "K2PaPuSe4", "space_group": "P2/m", "property": "band gap", "method": {"name": "HSE06, without phonons or spin–orbit coupling", "program": "dft"}, "notes": ["HSE06 exaggerates a metal's splitting of the spins, and can make a half-metal of one that really has no such gap, or no moments.", "The calculation keeps the crystal's symmetry, so it could miss a gap that needs orbitals or charges to order, or atoms to pair.", "The remaining notes are on the crystal's structure and ground state.", "Few compounds of Pa have been made, so a missing competing phase is likelier than usual.", "A partly filled 5f shell has several states in r²SCAN, and a calculation can end in one that is up to 0.1 eV per atom above the lowest, with another gap and another ranking of the magnetic orders.", "The ground state's moments on protactinium and plutonium are the spins alone, without the orbital moments that spin–orbit coupling brings. The real moments on protactinium and plutonium, and their order, may be quite different, or they may vanish.", "r²SCAN puts the filled 5f levels of protactinium and plutonium too high and the empty ones too low, which can close a gap, and then makes its magnetic order unreliable.", "r²SCAN+rVV10 can give a metal moments that are too large, or that the real one lacks, and can choose the wrong order."], "caution": "Some of these results are doubtful; see the notes after them.", "structure": {"cell": {"a": 7.384, "b": 4.247, "c": 7.984, "beta": 107.8}, "sites": [["K", "1a", 0, 0, 0], ["K", "1e", 0.5, 0.5, 0], ["Pa", "1f", 0, 0.5, 0.5], ["Pu", "1g", 0.5, 0, 0.5], ["Se", "2m", 0.2321, 0, 0.713], ["Se", "2n", 0.2547, 0.5, 0.2862]], "relaxed_in": "r²SCAN+rVV10", "starting_structure": "a calculated one from the Alexandria database"}, "values": {"band_gap_eV": 0.0, "gap_of_one_spin_eV": 2.94}, "ground_state": {"method": "r²SCAN+rVV10", "program": "dft", "energy_above_hull_meV_per_atom": 16, "band_gap_eV": 0.0, "band_gap_with_spin_orbit_eV": 0.0, "magnetic_order": "ferromagnetic", "kind_of_order_is_decided_in_this_method": false}, "notes_on_the_results": {"notes": ["It is a half-metal in HSE06: the minority spin has a gap of 2.94 eV, with the Fermi level about 2.6 eV above the gap's lower edge.", "HSE06's state is the lower of two that were found with the d or f orbitals filled differently, by 20 meV per atom.", "In r²SCAN+rVV10 it is a half-metal too.", "The remaining notes are on the crystal's structure and ground state.", "The magnetic order is undecided, since the lowest states are too close to rank with confidence."], "on_the_method": {"known_error": "In our tests HSE06 and r²SCAN disagreed on which magnets are half-metals, as on Co₂MnSi and Co₂FeSi, and we have no test of one spin's gap against measurement."}}, "run_times": {"this_property": ["HSE06 single point with band energies, 2 runs (8 atoms, 72 k-points, bands at 7 k-points, spin-polarised): 14 to 38 min each on 16 vCPUs (Intel Xeon).", "PBEsol+U single point, 3 runs (8 atoms, 12 k-points, spin-polarised): 29 to 52 s each on 4 vCPUs (Intel Xeon), summing to 1.9 min.", "PBEsol+U search for the lowest filling of the orbitals (8 atoms, 12 k-points, spin-polarised, light settings): 50 s on 4 vCPUs (Intel Xeon).", "Together these used 14 vCPU-hours."]}}